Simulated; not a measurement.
{"formula": "Ba2YInO5", "space_group": "Cmc2_1", "property": "effective masses", "method": {"name": "r²SCAN without spin–orbit coupling or phonons, as the bare bands' conductivity masses, averaged over each edge's carriers at 300 K", "program": "The DFT code and BoltzTraP2 26.3.1", "known_error": "We have no test on bands as narrow as its holes', whose masses depend strongly on the functional, and whose real carriers often hop as small polarons, while in our tests the electrons' masses of 12 semiconductors were 8% off HSE06's."}, "notes": ["A carrier's mass is the harmonic mean over directions.", "The distance to the next band is the least at one k-point, among the states within 0.1 eV of the edge.", "A density-of-states mass gives the effective density of states at 300 K, and can lie under the conductivity mass where a band isn't parabolic.", "The remaining notes are on the crystal's structure and ground state.", "The gap in r²SCAN is typically 20 to 30% too narrow, by our tests."], "values": {"electron_mass_mₑ": 0.43, "electron_masses_by_direction_mₑ": {"along b": 0.4, "along a": 0.42, "along c": 0.47}, "electron_density_of_states_mass_mₑ": 0.42, "effective_density_of_conduction_states_at_300_K_per_cm3": 6.8e+18, "conduction_bottom_at": "Γ", "distance_to_the_next_conduction_band_eV": 0.82, "hole_mass_mₑ": 6.5, "hole_masses_by_direction_mₑ": {"along c": 4.4, "along a": 6.7, "along b": 12}, "hole_density_of_states_mass_mₑ": 4.9, "effective_density_of_valence_states_at_300_K_per_cm3": 2.7e+20, "valence_top_at": "Γ", "distance_to_the_next_valence_band_eV": 0.0}, "structure": {"cell": {"a": 3.579, "b": 14.394, "c": 11.633}, "sites": [["Ba", "4a", 0, 0.1033, 0], ["Ba", "4a", 0, 0.1434, 0.3968], ["Y", "4a", 0, 0.2171, 0.6766], ["In", "4a", 0, 0.4766, 0.2319], ["O", "4a", 0, 0.055, 0.6467], ["O", "4a", 0, 0.2782, 0.0497], ["O", "4a", 0, 0.3186, 0.2963], ["O", "4a", 0, 0.3722, 0.6927], ["O", "4a", 0, 0.4912, 0.9044]], "relaxed_in": "r²SCAN", "starting_structure": "a calculated one from the Alexandria database"}, "ground_state": {"method": "r²SCAN", "program": "dft", "energy_above_hull_meV_per_atom": 41, "magnetic_order": "none"}, "run_times": {"this_property": ["r²SCAN single point with band energies, 5 runs (18 atoms, 40 k-points): from 19 s (bands at 48 k-points) to 44 s (bands at 320 k-points) on 16 vCPUs (AMD EPYC), summing to 2.7 min.", "r²SCAN single point with band energies (18 atoms, 40 k-points, bands at 27 k-points): 28 s on 4 vCPUs (AMD EPYC).", "BoltzTraP2, band interpolation and Boltzmann transport (18 atoms, 11 bands, 405 irreducible k-points): 13 s on 4 vCPUs (Intel Xeon).", "Together these used 46 vCPU-minutes."]}}